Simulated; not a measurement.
{"series": "Ions by the loss of Cl from SnClX3, in the gas", "what_changes": "the ligand X", "about": "These values are gathered from the members' own records, and the series may have further members that aren't given here. A pair of members is compared in the methods that have both. The methods disagree on it if two put it in opposite orders, each by more than any stated margin, and it's otherwise too close to tell if one is within that margin. Signs are counted likewise. A percentage is null where the mean size is within the margin. Agreement between methods doesn't show that they're right.", "quantities": [{"quantity": "the threshold at 0 K of dissociative attachment, with the electron on what is lost, in eV", "methods_and_checks": ["A threshold is the least energy that an electron has to bring for the parts at rest, with no barrier or resonance calculated, and a negative one means that the step gives out energy. Single points in PySCF, in a triple-zeta basis with diffuse functions (quadruple zeta for CCSD(T)), on ωB97X-D3(BJ) structures, with a shared spin–orbit shift and, unless the value is vertical, zero-point energy. A member may never have been made. Each ion has the lowest form that any start reached. Other isomers weren't searched for, and may lie lower. Thresholds of attachment aren't checked against measurements."], "members": [{"member": "e⁻ + SnH3Cl → SnH3 + Cl⁻ (X = H)", "ωB97M-V": 0.37, "PBE0-D3(BJ)": 0.4, "r²SCAN-D4": 0.34, "B2GP-PLYP-D3(BJ)": 0.41, "CCSD(T)": 0.41}, {"member": "e⁻ + SnMe3Cl → SnMe3 + Cl⁻ (X = Me)", "ωB97M-V": 0.7, "PBE0-D3(BJ)": 0.71, "r²SCAN-D4": 0.65, "B2GP-PLYP-D3(BJ)": 0.73, "CCSD(T)": 0.75}, {"member": "e⁻ + SnEt3Cl → SnEt3 + Cl⁻ (X = Et)", "ωB97M-V": 0.72, "PBE0-D3(BJ)": 0.73, "r²SCAN-D4": 0.65, "B2GP-PLYP-D3(BJ)": 0.76}, {"member": "e⁻ + SnF3Cl → SnF3 + Cl⁻ (X = F)", "ωB97M-V": -0.04, "PBE0-D3(BJ)": -0.03, "r²SCAN-D4": -0.09, "B2GP-PLYP-D3(BJ)": 0.0, "CCSD(T)": 0.11}, {"member": "e⁻ + SnClBr3 → SnBr3 + Cl⁻ (X = Br)", "ωB97M-V": -0.1, "PBE0-D3(BJ)": -0.12, "r²SCAN-D4": -0.19, "B2GP-PLYP-D3(BJ)": -0.1, "CCSD(T)": -0.02}, {"member": "e⁻ + SnClI3 → SnI3 + Cl⁻ (X = I)", "ωB97M-V": -0.17, "PBE0-D3(BJ)": -0.2, "r²SCAN-D4": -0.28, "B2GP-PLYP-D3(BJ)": -0.19, "CCSD(T)": -0.12}, {"member": "e⁻ + SnCl(NH2)3 → Sn(NH2)3 + Cl⁻ (X = NH2, amido)", "ωB97M-V": 0.36, "PBE0-D3(BJ)": 0.33, "r²SCAN-D4": 0.21, "B2GP-PLYP-D3(BJ)": 0.36, "CCSD(T)": 0.43}, {"member": "e⁻ + SnCl(OH)3 → Sn(OH)3 + Cl⁻ (X = OH, hydroxo)", "ωB97M-V": 0.15, "PBE0-D3(BJ)": 0.15, "r²SCAN-D4": 0.07, "B2GP-PLYP-D3(BJ)": 0.17, "CCSD(T)": 0.27}], "agreement": {"margin": 0.05, "all methods": {"on_each_member's_sign": {"agree": 6, "disagree": 1, "too_close_to_tell": 1}, "on_each_pair's_order": {"agree": 26, "disagree": 0, "too_close_to_tell": 2}}, "PBE0-D3(BJ) against ωB97M-V": {"on_each_member's_sign": {"agree": 7, "disagree": 0, "too_close_to_tell": 1}, "on_each_pair's_order": {"agree": 26, "disagree": 0, "too_close_to_tell": 2}, "mean_difference": -0.0025, "mean_absolute_difference_as_percent_of_the_mean_size": 5.4, "mean_absolute_difference_in_changes_between_members_as_percent_of_their_mean_size": 6.2}, "r²SCAN-D4 against ωB97M-V": {"on_each_member's_sign": {"agree": 7, "disagree": 0, "too_close_to_tell": 1}, "on_each_pair's_order": {"agree": 26, "disagree": 0, "too_close_to_tell": 2}, "mean_difference": -0.0787, "mean_absolute_difference_as_percent_of_the_mean_size": 24.1, "mean_absolute_difference_in_changes_between_members_as_percent_of_their_mean_size": 10.9}, "B2GP-PLYP-D3(BJ) against ωB97M-V": {"on_each_member's_sign": {"agree": 7, "disagree": 0, "too_close_to_tell": 1}, "on_each_pair's_order": {"agree": 26, "disagree": 0, "too_close_to_tell": 2}, "mean_difference": 0.0188, "mean_absolute_difference_as_percent_of_the_mean_size": 7.3, "mean_absolute_difference_in_changes_between_members_as_percent_of_their_mean_size": 6.4}, "CCSD(T) against ωB97M-V": {"on_each_member's_sign": {"agree": 5, "disagree": 0, "too_close_to_tell": 2}, "on_each_pair's_order": {"agree": 20, "disagree": 0, "too_close_to_tell": 1}, "mean_difference": 0.08, "mean_absolute_difference_as_percent_of_the_mean_size": 29.6, "mean_absolute_difference_in_changes_between_members_as_percent_of_their_mean_size": 12.7}}}, {"quantity": "the threshold at 0 K of dissociative ionisation, in eV", "methods_and_checks": ["A threshold is the least energy that an electron has to bring for the parts at rest, with no barrier or resonance calculated, and a negative one means that the step gives out energy. Single points in PySCF, in a triple-zeta basis with diffuse functions (quadruple zeta for CCSD(T)), on ωB97X-D3(BJ) structures, with a shared spin–orbit shift and, unless the value is vertical, zero-point energy. A member may never have been made. Each ion has the lowest form that any start reached. Other isomers weren't searched for, and may lie lower. The check that follows covers only the members that are marked as within it. On 16 measured thresholds of dissociative ionisation (of halomethanes, three hydrides and three carbonyls), ωB97M-V is off by a mean of 0.25 eV (2.1%), which passes the limit of 3% that was set beforehand, as do its trends."], "members": [{"member": "e⁻ + SnH3Cl → SnH3⁺ + Cl + 2 e⁻ (X = H)", "ωB97M-V": 11.52, "PBE0-D3(BJ)": 11.55, "r²SCAN-D4": 11.65, "B2GP-PLYP-D3(BJ)": 11.48, "CCSD(T)": 11.55}, {"member": "e⁻ + SnMe3Cl → SnMe3⁺ + Cl + 2 e⁻ (X = Me)", "ωB97M-V": 10.59, "PBE0-D3(BJ)": 10.52, "r²SCAN-D4": 10.62, "B2GP-PLYP-D3(BJ)": 10.53, "CCSD(T)": 10.63}, {"member": "e⁻ + SnEt3Cl → SnEt3⁺ + Cl + 2 e⁻ (X = Et)", "ωB97M-V": 10.42, "PBE0-D3(BJ)": 10.33, "r²SCAN-D4": 10.41, "B2GP-PLYP-D3(BJ)": 10.35}, {"member": "e⁻ + SnF3Cl → SnF3⁺ + Cl + 2 e⁻ (X = F)", "ωB97M-V": 13.69, "PBE0-D3(BJ)": 13.65, "r²SCAN-D4": 13.69, "B2GP-PLYP-D3(BJ)": 13.67, "CCSD(T)": 13.72}, {"member": "e⁻ + SnClBr3 → SnBr3⁺ + Cl + 2 e⁻ (X = Br)", "ωB97M-V": 11.75, "PBE0-D3(BJ)": 11.66, "r²SCAN-D4": 11.72, "B2GP-PLYP-D3(BJ)": 11.64, "CCSD(T)": 11.72}, {"member": "e⁻ + SnClI3 → SnI3⁺ + Cl + 2 e⁻ (X = I)", "ωB97M-V": 11.15, "PBE0-D3(BJ)": 11.03, "r²SCAN-D4": 11.07, "B2GP-PLYP-D3(BJ)": 10.96, "CCSD(T)": 11.04}, {"member": "e⁻ + SnCl(NH2)3 → Sn(NH2)3⁺ + Cl + 2 e⁻ (X = NH2, amido)", "note": "Sn(NH2)3⁺ keeps 2 imaginary modes, of up to 77i cm⁻¹, which pushing the atoms that way didn't remove.", "ωB97M-V": 10.5, "PBE0-D3(BJ)": 10.47, "r²SCAN-D4": 10.57, "B2GP-PLYP-D3(BJ)": 10.45, "CCSD(T)": 10.54}, {"member": "e⁻ + SnCl(OH)3 → Sn(OH)3⁺ + Cl + 2 e⁻ (X = OH, hydroxo)", "ωB97M-V": 11.8, "PBE0-D3(BJ)": 11.74, "r²SCAN-D4": 11.79, "B2GP-PLYP-D3(BJ)": 11.73, "CCSD(T)": 11.81}], "agreement": {"margin": 0.05, "all methods": {"on_each_member's_sign": {"agree": 8, "disagree": 0}, "on_each_pair's_order": {"agree": 26, "disagree": 0, "too_close_to_tell": 2}}, "PBE0-D3(BJ) against ωB97M-V": {"on_each_member's_sign": {"agree": 8, "disagree": 0}, "on_each_pair's_order": {"agree": 26, "disagree": 0, "too_close_to_tell": 2}, "mean_difference": -0.0587, "mean_absolute_difference_as_percent_of_the_mean_size": 0.6, "mean_absolute_difference_in_changes_between_members_as_percent_of_their_mean_size": 4.5}, "r²SCAN-D4 against ωB97M-V": {"on_each_member's_sign": {"agree": 8, "disagree": 0}, "on_each_pair's_order": {"agree": 26, "disagree": 0, "too_close_to_tell": 2}, "mean_difference": 0.0125, "mean_absolute_difference_as_percent_of_the_mean_size": 0.4, "mean_absolute_difference_in_changes_between_members_as_percent_of_their_mean_size": 6.3}, "B2GP-PLYP-D3(BJ) against ωB97M-V": {"on_each_member's_sign": {"agree": 8, "disagree": 0}, "on_each_pair's_order": {"agree": 27, "disagree": 0, "too_close_to_tell": 1}, "mean_difference": -0.0762, "mean_absolute_difference_as_percent_of_the_mean_size": 0.7, "mean_absolute_difference_in_changes_between_members_as_percent_of_their_mean_size": 4.8}, "CCSD(T) against ωB97M-V": {"on_each_member's_sign": {"agree": 7, "disagree": 0}, "on_each_pair's_order": {"agree": 20, "disagree": 0, "too_close_to_tell": 1}, "mean_difference": 0.00143, "mean_absolute_difference_as_percent_of_the_mean_size": 0.4, "mean_absolute_difference_in_changes_between_members_as_percent_of_their_mean_size": 4.8}}}, {"quantity": "the threshold at 0 K of dissociative attachment, with the electron on what remains, in eV", "methods_and_checks": ["A threshold is the least energy that an electron has to bring for the parts at rest, with no barrier or resonance calculated, and a negative one means that the step gives out energy. Single points in PySCF, in a triple-zeta basis with diffuse functions (quadruple zeta for CCSD(T)), on ωB97X-D3(BJ) structures, with a shared spin–orbit shift and, unless the value is vertical, zero-point energy. A member may never have been made. Each ion has the lowest form that any start reached. Other isomers weren't searched for, and may lie lower. Thresholds of attachment aren't checked against measurements."], "members": [{"member": "e⁻ + SnH3Cl → SnH3⁻ + Cl (X = H)", "ωB97M-V": 2.1, "PBE0-D3(BJ)": 2.09, "r²SCAN-D4": 2.07, "B2GP-PLYP-D3(BJ)": 2.1, "CCSD(T)": 2.05}, {"member": "e⁻ + SnMe3Cl → SnMe3⁻ + Cl (X = Me)", "ωB97M-V": 2.73, "PBE0-D3(BJ)": 2.76, "r²SCAN-D4": 2.71, "B2GP-PLYP-D3(BJ)": 2.68, "CCSD(T)": 2.64}, {"member": "e⁻ + SnEt3Cl → SnEt3⁻ + Cl (X = Et)", "ωB97M-V": 2.69, "PBE0-D3(BJ)": 2.74, "r²SCAN-D4": 2.67, "B2GP-PLYP-D3(BJ)": 2.67}, {"member": "e⁻ + SnF3Cl → SnF3⁻ + Cl (X = F)", "ωB97M-V": -0.59, "PBE0-D3(BJ)": -0.53, "r²SCAN-D4": -0.49, "B2GP-PLYP-D3(BJ)": -0.68, "CCSD(T)": -0.55}, {"member": "e⁻ + SnClBr3 → SnBr3⁻ + Cl (X = Br)", "ωB97M-V": -0.53, "PBE0-D3(BJ)": -0.51, "r²SCAN-D4": -0.51, "B2GP-PLYP-D3(BJ)": -0.63, "CCSD(T)": -0.56}, {"member": "e⁻ + SnClI3 → SnI3⁻ + Cl (X = I)", "ωB97M-V": -0.5, "PBE0-D3(BJ)": -0.48, "r²SCAN-D4": -0.47, "B2GP-PLYP-D3(BJ)": -0.55, "CCSD(T)": -0.51}, {"member": "e⁻ + SnCl(NH2)3 → Sn(NH2)3⁻ + Cl (X = NH2, amido)", "ωB97M-V": 1.94, "PBE0-D3(BJ)": 1.99, "r²SCAN-D4": 1.94, "B2GP-PLYP-D3(BJ)": 1.87, "CCSD(T)": 1.88}, {"member": "e⁻ + SnCl(OH)3 → Sn(OH)3⁻ + Cl (X = OH, hydroxo)", "ωB97M-V": 0.73, "PBE0-D3(BJ)": 0.8, "r²SCAN-D4": 0.8, "B2GP-PLYP-D3(BJ)": 0.66, "CCSD(T)": 0.74}], "agreement": {"margin": 0.05, "all methods": {"on_each_member's_sign": {"agree": 8, "disagree": 0}, "on_each_pair's_order": {"agree": 24, "disagree": 0, "too_close_to_tell": 4}}, "PBE0-D3(BJ) against ωB97M-V": {"on_each_member's_sign": {"agree": 8, "disagree": 0}, "on_each_pair's_order": {"agree": 24, "disagree": 0, "too_close_to_tell": 4}, "mean_difference": 0.0362, "mean_absolute_difference_as_percent_of_the_mean_size": 2.6, "mean_absolute_difference_in_changes_between_members_as_percent_of_their_mean_size": 1.8}, "r²SCAN-D4 against ωB97M-V": {"on_each_member's_sign": {"agree": 8, "disagree": 0}, "on_each_pair's_order": {"agree": 24, "disagree": 0, "too_close_to_tell": 4}, "mean_difference": 0.0187, "mean_absolute_difference_as_percent_of_the_mean_size": 2.5, "mean_absolute_difference_in_changes_between_members_as_percent_of_their_mean_size": 3.2}, "B2GP-PLYP-D3(BJ) against ωB97M-V": {"on_each_member's_sign": {"agree": 8, "disagree": 0}, "on_each_pair's_order": {"agree": 25, "disagree": 0, "too_close_to_tell": 3}, "mean_difference": -0.0562, "mean_absolute_difference_as_percent_of_the_mean_size": 3.8, "mean_absolute_difference_in_changes_between_members_as_percent_of_their_mean_size": 2.3}, "CCSD(T) against ωB97M-V": {"on_each_member's_sign": {"agree": 7, "disagree": 0}, "on_each_pair's_order": {"agree": 18, "disagree": 0, "too_close_to_tell": 3}, "mean_difference": -0.0271, "mean_absolute_difference_as_percent_of_the_mean_size": 3.2, "mean_absolute_difference_in_changes_between_members_as_percent_of_their_mean_size": 3.2}}}]}